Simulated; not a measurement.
{"material": "amorphous Ge₃₅Sb₂₁S₃₁Te₁₃", "nominal_atomic_percent": {"Ge": 35.0, "S": 31.0, "Sb": 21.0, "Te": 13.0}, "how_its_cells_were_made": "A learned potential (a NEP) cooled 6 melts of about 100 atoms (starting temperature 1200 K) at 0.7 K/ps, under 0.3 GPa, and another, PET-MAD, annealed them. VASP, in r²SCAN+rVV10 without spin, then relaxed each glass's atoms and volume at 0 K. The melts were cooled under a load, which was chosen to bring six trial glasses near their measured densities. So fast a quench leaves more disorder than a real glass has, and the composition may really crystallise or unmix.", "cell": "Number 6 of 6. One cell's values scatter about the glass's.", "atoms_in_the_cell": {"Ge": 36, "S": 32, "Sb": 22, "Te": 13}, "structure": {"method": "A learned potential's quench, last relaxed in r²SCAN+rVV10 by our DFT code.", "cubic_cell_side_angstrom": 14.178, "positions_angstrom": {"Ge": [[2.58, 2.14, 10.88], [2.07, 6.03, 10.95], [5.5, 8.41, 11.01], [2.62, 4.09, 12.38], [11.13, 13.31, 13.07], [10.29, 6.59, 7.94], [8.82, 8.76, 3.6], [12.35, 3.91, 6.37], [5.55, 3.54, 8.23], [10.82, 4.3, 4.4], [9.21, 12.01, 5.59], [5.97, 2.2, 5.04], [7.71, 5.46, 3.08], [8.65, 6.85, 11.35], [2.97, 1.06, 7.07], [7.35, 8.6, 13.76], [11.63, 13.7, 10.02], [1.52, 12.62, 4.97], [11.07, 13.11, 6.77], [0.15, 12.3, 2.84], [7.18, 9.63, 8.15], [4.89, 1.36, 11.04], [1.57, 4.59, 1.47], [13.72, 1.75, 6.31], [8.94, 4.3, 13.99], [12.24, 11.22, 7.94], [10.88, 11.04, 1.66], [9.19, 2.43, 3.95], [1.9, 2.69, 8.56], [2.55, 9.33, 8.07], [4.94, 13.13, 10.7], [11.83, 4.96, 2.16], [4.61, 12.51, 8.34], [12.34, 9.42, 4.79], [5.21, 10.04, 5.11], [1.84, 4.9, 7.26]], "S": [[8.95, 8.96, 12.05], [14.05, 1.73, 8.54], [6.77, 8.69, 6.03], [7.7, 3.01, 8.8], [10.02, 9.83, 5.47], [8.29, 6.7, 9.15], [1.88, 6.79, 1.81], [13.7, 10.34, 6.54], [6.58, 6.59, 12.32], [10.43, 12.19, 11.08], [10.58, 8.75, 1.88], [0.74, 4.18, 13.61], [14.08, 6.02, 10.48], [11.02, 3.54, 0.65], [5.21, 1.3, 7.32], [2.47, 13.22, 8.06], [4.72, 10.2, 8.7], [3.49, 3.55, 1.82], [12.67, 14.08, 5.52], [7.44, 3.23, 2.72], [13.45, 12.51, 9.34], [6.48, 4.31, 6.13], [7.83, 11.91, 7.44], [5.66, 10.05, 12.69], [2.97, 4.48, 5.36], [12.24, 11.49, 3.59], [10.09, 5.43, 12.17], [8.32, 0.48, 11.26], [8.61, 6.25, 1.23], [8.15, 1.49, 5.69], [5.64, 6.44, 3.24], [10.47, 0.4, 8.3]], "Sb": [[1.72, 1.22, 4.73], [5.73, 12.55, 5.9], [12.77, 11.03, 13.85], [14.06, 8.2, 9.24], [2.63, 11.96, 11.37], [7.78, 13.19, 3.57], [4.94, 10.41, 2.48], [6.72, 13.16, 0.17], [3.02, 12.15, 0.04], [4.0, 7.23, 0.7], [4.73, 4.46, 14.09], [7.23, 2.68, 11.14], [12.32, 8.18, 13.14], [0.27, 9.66, 11.83], [7.14, 12.11, 11.69], [4.83, 6.14, 5.59], [12.81, 7.53, 1.76], [0.98, 0.15, 11.66], [1.06, 10.39, 1.19], [1.71, 0.56, 0.25], [7.93, 10.87, 1.91], [8.97, 0.71, 13.78]], "Te": [[11.95, 1.41, 11.75], [3.85, 12.93, 3.44], [11.32, 9.02, 9.37], [13.98, 3.69, 3.05], [3.37, 6.6, 8.7], [2.94, 8.16, 12.25], [4.86, 1.18, 13.65], [10.11, 0.37, 2.62], [13.85, 6.13, 6.39], [9.25, 6.19, 5.23], [13.27, 14.13, 1.27], [11.15, 4.17, 8.67], [2.8, 9.02, 5.4]]}}, "density": {"method": "The volume that VASP's r²SCAN+rVV10 gave after the learned potential's quench.", "known_error": "It was about 4% under the measured density in 32 chalcogenide glasses and films.", "g_per_cm3": 4.65}, "thermal_conductivity": {"method": "Calculated by the harmonic theory of Allen and Feldman, in r²SCAN+rVV10 without spin, by our plane-wave PAW DFT code. That relaxed the cell's atoms again at its volume, to 0.003 eV/Å, and found its force constants by perturbation theory, at 300 eV and Γ. They were interpolated to 4×4×4 wavevectors. The long-ranged forces of the Born charges are left out in this cell, where the filled and empty levels at that k-point, which may be a defect's, lie within 0.5 eV, and the levels there are smeared by 0.05 eV. A mode's diffusivity sums its couplings to the others by the heat flux, and we gave that sum's delta function a Gaussian's standard deviation of 0.44 meV, which is four spacings of the lower half of the modes. The modes have Bose–Einstein statistics, and the structure is frozen at every temperature. Anharmonicity, the long free paths of sound waves, any electrons' heat and a film's interfaces are left out.", "known_error": "It usually reads low, and it failed its check on changes. For about 35 chalcogenide glasses and films at room temperature, it gave a median of about 0.75 of the measured value, and 0.6 to 1.15 for eight in ten. Most bulk selenides read about 0.7, as did Ge₂Sb₂Te₅, the best-measured film, while one laboratory's films and two Te-rich glasses mostly read high. It followed the changes among bulk Ge–Ga–Se glasses, but among like tellurides it did worse than assuming none. Other temperatures are unchecked, and many such glasses soften or crystallise below 600 K.", "at_300_k_w_per_m_k": 0.178, "along_x_y_and_z_at_300_k_w_per_m_k": [0.184, 0.175, 0.174], "by_temperature_w_per_m_k": {"100 K": 0.159, "150 K": 0.17, "200 K": 0.174, "250 K": 0.177, "300 K": 0.178, "400 K": 0.179, "500 K": 0.18, "600 K": 0.18}}, "run_times": ["r²SCAN+rVV10 relaxation, perturbation theory and Allen–Feldman sums in our DFT code (103 atoms): 841 s on 16 vCPUs (AMD EPYC)."]}